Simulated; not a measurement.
{"formula": "Zn2SnSb3", "space_group": "Cc", "property": "plasma frequency and Fermi velocity", "method": {"name": "r²SCAN+rVV10", "program": "The DFT code and BoltzTraP2 26.3.1", "known_error": "In our tests on 28 metals, its plasma frequencies missed the measured ones by 13% in the median and were mostly too high, most of all in the magnets Fe and FeSn, at 1.7 and 2.6 times the measured."}, "notes": ["BoltzTraP2 interpolated the bands from 3681 irreducible k-points. The sums over the Fermi surface are at 300 K, without spin–orbit coupling. The plasma frequency is Drude's, unscreened. All electrons are taken to have one mean free path λ, which isn't calculated. Correlations that make electrons heavier are left out."], "values": {"plasma_frequency_eV": 3.5, "rms_fermi_velocity_1e5_m_per_s": 6.35, "resistivity_times_mean_free_path_1e-16_ohm_m2": 27.4, "lowest_plasma_frequency_eV": 3.3, "highest_plasma_frequency_eV": 3.75, "resistivity_times_mean_free_path_along_best_axis_1e-16_ohm_m2": 23.6, "resistivity_times_mean_free_path_along_worst_axis_1e-16_ohm_m2": 31.2}, "structure": {"cell": {"a": 7.597, "b": 13.102, "c": 7.553, "beta": 109.27}, "sites": [["Zn", "4a", 0, 0.0818, 0], ["Zn", "4a", 0.0128, 0.2482, 0.501], ["Sn", "4a", 0.0131, 0.4129, 0.0094], ["Sb", "4a", 0.3669, 0.0931, 0.1136], ["Sb", "4a", 0.3751, 0.2613, 0.6353], ["Sb", "4a", 0.4042, 0.4156, 0.1346]], "relaxed_in": "r²SCAN+rVV10", "starting_structure": "a calculated one from the Alexandria database"}, "ground_state": {"method": "r²SCAN+rVV10", "program": "dft", "energy_above_hull_meV_per_atom": 44, "magnetic_order": "none"}, "notes_on_the_results": {"notes": ["The plasma frequency is 3.75 eV at 8° from [10−1], 3.42 at 7° from [101] and 3.30 along b, with a root mean square of 3.50. On their own k-mesh, these sums have 0.34 states per eV and atom at the Fermi level.", "The resistivity times λ is 23.6 × 10⁻¹⁶ Ω m² at 6° from [10−1], 28.6 at 6° from [101] and 31.2 along b, with a harmonic mean of 27.4."]}, "run_times": {"this_property": ["r²SCAN+rVV10 single point with band energies, 10 runs (12 atoms, 135 k-points): from 22 s (bands at 68 k-points) to 3.1 min (bands at 1,841 k-points) on 16 vCPUs (AMD EPYC), summing to 14 min.", "BoltzTraP2, band interpolation and Boltzmann transport, 4 runs (12 atoms, 5 bands): from 4 s (68 irreducible k-points) to 10 s (1,241 irreducible k-points) on 4 vCPUs (AMD EPYC), summing to 24 s.", "BoltzTraP2, band interpolation and Boltzmann transport (12 atoms, 5 bands, 3,681 irreducible k-points): 32 s on 32 vCPUs (AMD EPYC).", "Together these used 4.0 vCPU-hours."]}}